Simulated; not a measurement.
{"stack_from_the_bottom_up": "Cu(111) | B2 RuSi(110)", "subject": "The electrical resistance and the adhesion of a clean, sharp join of two conductors, as at the floor of a via in a chip's wiring.", "series": ["Sharp joins with Cu(111) (what changes is the other conductor, and with it the match of the lattices)", "Sharp joins with B2 RuSi(110) (what changes is the other conductor, and with it the match of the lattices)"], "method": {"structure": "Plane-wave PAW r²SCAN in our DFT code, at 0 K, with a smooth cutoff centred on 450 eV and no spin–orbit coupling. The slab has 190 atoms and 109 Å², with vacuum beyond it and a dipole correction. Its crystals share one plane lattice, at which each bulk was relaxed along the normal. Each lead's outer planes keep that bulk's spacing, and the upper ones move as one block. The rest was relaxed with 8 k-points in the plane and 0.2 eV of Gaussian smearing, without spin.", "search": "The learned potentials PET-MAD-XS and PET-MAD proposed forms, in 360 relaxations and short anneals. Those varied each crystal's translation and twin, and the number of each lead's atoms at its face (by whole formula units), which come from or go to its bulk. 2 of 2 independent searches ended within 0.01 J/m² of PET-MAD's lowest. r²SCAN relaxed 7 forms, and the lowest that kept both leads' crystals whole is given. The faces, their terminations and orientation, and the repeat were chosen, and not searched. The interfaces were kept sharp, so mixing and reaction weren't tried.", "resistance": "Landauer transmission at zero bias between two semi-infinite perfect crystals, from plane-wave PAW DFT in our DFT code, in r²SCAN, PBEsol and LAK (the meta-GGA of Lebeda, Aschebrock and Kümmel), all on one structure. The junction's potential comes from a slab of 380 atoms, with about 15 Å or more of each crystal, k-points that span 38 Å or more, a Gaussian smearing of 0.1 eV and no search for lower electronic states. Each crystal's potential comes from a bulk run of its own. The plane waves fade out smoothly around 450 eV in r²SCAN, 360 eV in PBEsol and 570 eV in LAK. The conductance per area, G, is averaged over the electrons' energies at 300 K, with the atoms at rest, and is summed over 50 inequivalent k-points in r²SCAN, on a fixed mesh of 12×8. With G₁ and G₂ the perfect crystals' ballistic conductances, the specific resistance is 1/G − (1/G₁ + 1/G₂)/2, a formula that takes the arriving electrons' directions to be randomised. 1 fΩ m² is 10⁻¹⁵ Ω m².", "adhesion": "The work of adhesion parts two materials. A bare lead is left with a perfect, pure face, for which any atoms come from or go to its bulk. Each half keeps the stack's plane lattice, and was shaken and relaxed by r²SCAN, with no search for reconstructions. The energies are single points with 16 k-points and 0.15 eV of smearing, extrapolated to none, each with a search for lower electronic states, which tries other magnetic orders in r²SCAN only. PBEsol and RPBE use r²SCAN's structures, scaled evenly to their own mean volume of the two leads."}, "checks_and_errors": {"resistance": "This method missed its lab check. On sharp joins of 27 pairs of elemental metals, the main method differed from the resistances measured in cold, mostly sputtered multilayers by a factor of 1.8 on average, with 16 too high, and several off by over threefold. A magnet counted by a quarter of the sum of its two spins' resistances. Without the 4 pairs that mix most in those samples the mean factor was 1.6. Where two pairs' measurements differ by over 75%, it ordered them rightly 83% of the time. Through a layer of h-BN it was many orders of magnitude under the one measurement, whose transferred sheet may not have been in clean contact. We found no usable measurement for a conducting liner, a residue or a compound's join. As a second code, SIESTA with TBtrans repeated 88 of our smaller junctions in PBEsol, on the same structures and by the same formula. Of those, 53 had a liner or residue, and 81 were drawn at random. It gave no result on 2 more. It hadn't finished 2 more. Our DFT code's whole resistance differed from SIESTA's by a median 1.9%, and by at most 17%.", "adhesion": "Works of adhesion missed our lab check, on 12 similar pairs, nearly all with Cu. Clean cells at 0 K differed from the measurements, most of which were made hot, by 99% of their size on average (10 too high).", "our_tests_of_these_stacks": "In 12 stacks, longer leads with refined k-points moved the resistance by under 4%, but by 9% through graphene. In eight, denser k-points moved the work by under 1%. Relaxing 4 Å more of each lead moved the work by up to 3%, and the resistance by up to 4% in six joins and by 5, 9 and 21% through three crystalline films. In 12 joins drawn at random, a search of twice the effort from another seed found a form over 0.01 J/m² lower once, by 0.02 J/m². Another orientation can change both values far more. ", "limits": "A real join is often rough, mixed or contaminated. A small repeat has no widely spaced misfit dislocations, and fixes the crystals' orientation and strain."}, "layers_in_r²SCAN": {"lower Cu": {"crystal": "fcc", "surface_cells": 20, "principal_strains_in_the_plane_percent": [-0.1, -1.1], "strain_along_the_normal_percent": 0.4}, "upper RuSi": {"crystal": "CsCl type", "surface_cells": 9, "principal_strains_in_the_plane_percent": [1.1, 0.1], "strain_along_the_normal_percent": -0.5, "least_angle_between_its_closest_rows_and_those_of_the_crystal_below_deg": 14}, "atoms_added_to_the_lower_and_the_upper_lead's_perfect_face": [0, 0]}, "resistance": {"by_method": {"r²SCAN": {"specific_resistance_fOhm_m2": 3.56, "conductance_per_fOhm_m2": 0.1932, "perfect_crystal's_ballistic_conductance_per_fOhm_m2": {"lower Cu": 1.12, "upper RuSi": 0.429}, "percent_of_channels_reflected": {"lower Cu": 82.7, "upper RuSi": 55.0}, "percent_that_must_reflect_for_want_of_a_channel_at_the_same_wavevector_of_this_cell": {"lower Cu": 61.0, "upper RuSi": 0.0}, "change_in_the_resistance_on_every_other_k_point_percent": 1.2}, "PBEsol": {"specific_resistance_fOhm_m2": 3.29, "conductance_per_fOhm_m2": 0.2062, "perfect_crystal's_ballistic_conductance_per_fOhm_m2": {"lower Cu": 1.12, "upper RuSi": 0.45}, "percent_of_channels_reflected": {"lower Cu": 81.5, "upper RuSi": 54.2}, "percent_that_must_reflect_for_want_of_a_channel_at_the_same_wavevector_of_this_cell": {"lower Cu": 60.0, "upper RuSi": 0.0}, "change_in_the_resistance_on_every_other_k_point_percent": 0.4}, "LAK": {"specific_resistance_fOhm_m2": 3.57, "conductance_per_fOhm_m2": 0.1935, "perfect_crystal's_ballistic_conductance_per_fOhm_m2": {"lower Cu": 1.12, "upper RuSi": 0.433}, "percent_of_channels_reflected": {"lower Cu": 82.7, "upper RuSi": 55.3}, "percent_that_must_reflect_for_want_of_a_channel_at_the_same_wavevector_of_this_cell": {"lower Cu": 61.0, "upper RuSi": 0.0}, "change_in_the_resistance_on_every_other_k_point_percent": -0.8}}, "range_across_methods_as_percent_of_their_mean": 7.9, "what_it_adds_to_a_via_of_10_by_10_nm_in_r²SCAN_ohm": 35.6, "specific_resistance_if_the_join_scattered_every_electron_at_random_from_r²SCAN's_leads_fOhm_m2": 1.61}, "adhesion": {"lower Cu | upper RuSi": {"work_of_adhesion_J_m2": {"r²SCAN": 2.56, "PBEsol": 2.82, "RPBE": 1.94}, "work_functions_of_the_parted_faces_in_r²SCAN_eV": {"lower half": 4.88, "upper half": 4.96}}}, "bonds_and_charges_in_r²SCAN": {"lower Cu | upper RuSi": {"spacing_of_the_two_first_layers_A": 2.25, "their_ranges_of_heights_A": [0.36, 0.17], "pairs_of_the_two_materials": {"Cu-Si": {"shortest_A": 2.32, "within_2.92_A": {"per_nm2": 18.3, "mean_A": 2.54}}, "Cu-Ru": {"shortest_A": 2.52, "within_3.32_A": {"per_nm2": 28.3, "mean_A": 2.84}}}, "atoms_at_the_interface": {"lower Cu": {"Cu": {"atoms": 20, "mean_bader_charge_e": -0.01}}, "upper RuSi": {"Si": {"atoms": 9, "mean_bader_charge_e": 0.54}, "Ru": {"atoms": 9, "mean_bader_charge_e": -0.69}}}}, "the leads' deeper relaxed planes": {"lower Cu": {"Cu": {"atoms": 40, "mean_bader_charge_e": 0.0}}, "upper RuSi": {"Si": {"atoms": 18, "mean_bader_charge_e": 0.83}, "Ru": {"atoms": 18, "mean_bader_charge_e": -0.74}}}, "net_bader_charge_e_per_nm2": {"lower Cu": -0.2, "upper RuSi": 0.2}}, "structure": {"about": "The relaxed slab. Its first 40 atoms and its next 36 are perfect crystal, which the lower and the upper lead continue.", "cell_A": [[8.7498, 0.0, 0.0], [0.0, 12.5018, 0.0], [0.0, 0.0, 32.0]], "atoms_A": [["Cu", 2.964, 5.001, 8.573], ["Cu", 5.151, 6.251, 8.573], ["Cu", 7.339, 7.501, 8.573], ["Cu", 0.776, 8.751, 8.573], ["Cu", 2.964, 10.001, 8.573], ["Cu", 5.151, 11.252, 8.573], ["Cu", 7.339, 0.0, 8.573], ["Cu", 0.776, 1.25, 8.573], ["Cu", 2.964, 2.5, 8.573], ["Cu", 5.151, 3.751, 8.573], ["Cu", 7.339, 5.001, 8.573], ["Cu", 0.776, 6.251, 8.573], ["Cu", 2.964, 7.501, 8.573], ["Cu", 5.151, 8.751, 8.573], ["Cu", 7.339, 10.001, 8.573], ["Cu", 0.776, 11.252, 8.573], ["Cu", 2.964, 0.0, 8.573], ["Cu", 5.151, 1.25, 8.573], ["Cu", 7.339, 2.5, 8.573], ["Cu", 0.776, 3.751, 8.573], ["Cu", 3.705, 6.251, 6.5], ["Cu", 5.892, 7.501, 6.5], ["Cu", 8.08, 8.751, 6.5], ["Cu", 1.517, 10.001, 6.5], ["Cu", 3.705, 11.252, 6.5], ["Cu", 5.892, 0.0, 6.5], ["Cu", 8.08, 1.25, 6.5], ["Cu", 1.517, 2.5, 6.5], ["Cu", 3.705, 3.751, 6.5], ["Cu", 5.892, 5.001, 6.5], ["Cu", 8.08, 6.251, 6.5], ["Cu", 1.517, 7.501, 6.5], ["Cu", 3.705, 8.751, 6.5], ["Cu", 5.892, 10.001, 6.5], ["Cu", 8.08, 11.252, 6.5], ["Cu", 1.517, 0.0, 6.5], ["Cu", 3.705, 1.25, 6.5], ["Cu", 5.892, 2.5, 6.5], ["Cu", 8.08, 3.751, 6.5], ["Cu", 1.517, 5.001, 6.5], ["Si", 3.898, 1.777, 23.16], ["Si", 0.009, 3.166, 23.16], ["Si", 4.87, 4.555, 23.16], ["Si", 0.981, 5.944, 23.16], ["Si", 5.842, 7.333, 23.16], ["Si", 1.953, 8.722, 23.16], ["Si", 6.814, 10.111, 23.16], ["Si", 2.926, 11.5, 23.16], ["Si", 7.787, 0.388, 23.16], ["Ru", 5.356, 12.195, 23.16], ["Ru", 1.467, 1.082, 23.16], ["Ru", 6.328, 2.471, 23.16], ["Ru", 2.439, 3.86, 23.16], ["Ru", 7.3, 5.249, 23.16], ["Ru", 3.412, 6.638, 23.16], ["Ru", 8.273, 8.028, 23.16], ["Ru", 4.384, 9.417, 23.16], ["Ru", 0.495, 10.806, 23.16], ["Si", 1.953, 2.471, 25.211], ["Si", 6.814, 3.86, 25.211], ["Si", 2.926, 5.249, 25.211], ["Si", 7.787, 6.638, 25.211], ["Si", 3.898, 8.028, 25.211], ["Si", 0.009, 9.417, 25.211], ["Si", 4.87, 10.806, 25.211], ["Si", 0.981, 12.195, 25.211], ["Si", 5.842, 1.082, 25.211], ["Ru", 3.412, 0.388, 25.211], ["Ru", 8.273, 1.777, 25.211], ["Ru", 4.384, 3.166, 25.211], ["Ru", 0.495, 4.555, 25.211], ["Ru", 5.356, 5.944, 25.211], ["Ru", 1.467, 7.333, 25.211], ["Ru", 6.328, 8.722, 25.211], ["Ru", 2.439, 10.111, 25.211], ["Ru", 7.3, 11.5, 25.211], ["Cu", 0.784, 1.197, 14.85], ["Cu", 2.963, 2.467, 14.8], ["Cu", 5.171, 3.854, 14.744], ["Cu", 7.321, 5.076, 14.981], ["Cu", 0.75, 6.203, 14.798], ["Cu", 2.93, 7.47, 14.807], ["Cu", 5.094, 8.796, 14.79], ["Cu", 7.293, 10.021, 14.823], ["Cu", 0.714, 11.174, 14.934], ["Cu", 2.888, 12.434, 14.648], ["Cu", 5.067, 1.32, 14.827], ["Cu", 7.288, 2.566, 14.813], ["Cu", 0.771, 3.668, 14.731], ["Cu", 2.947, 4.959, 14.81], ["Cu", 5.103, 6.329, 14.616], ["Cu", 7.291, 7.553, 14.818], ["Cu", 0.791, 8.715, 14.822], ["Cu", 2.988, 9.99, 14.642], ["Cu", 5.152, 11.343, 14.839], ["Cu", 7.314, 0.11, 14.77], ["Cu", 1.503, 2.475, 12.704], ["Cu", 3.678, 3.744, 12.717], ["Cu", 5.893, 5.017, 12.693], ["Cu", 8.042, 6.268, 12.753], ["Cu", 1.482, 7.497, 12.729], ["Cu", 3.691, 8.722, 12.68], ["Cu", 5.862, 10.025, 12.732], ["Cu", 8.048, 11.271, 12.767], ["Cu", 1.454, -0.011, 12.7], ["Cu", 3.68, 1.244, 12.689], ["Cu", 5.869, 2.512, 12.728], ["Cu", 8.038, 3.784, 12.739], ["Cu", 1.489, 4.988, 12.714], ["Cu", 3.649, 6.242, 12.675], ["Cu", 5.88, 7.537, 12.663], ["Cu", 8.055, 8.77, 12.738], ["Cu", 1.466, 10.009, 12.721], ["Cu", 3.702, 11.241, 12.649], ["Cu", 5.86, 0.028, 12.723], ["Cu", 8.058, 1.288, 12.73], ["Cu", 2.228, 3.752, 10.634], ["Cu", 4.417, 4.999, 10.639], ["Cu", 6.609, 6.26, 10.63], ["Cu", 0.035, 7.511, 10.649], ["Cu", 2.221, 8.755, 10.648], ["Cu", 4.421, 9.996, 10.617], ["Cu", 6.603, 11.263, 10.656], ["Cu", 0.029, 0.01, 10.646], ["Cu", 2.226, 1.247, 10.627], ["Cu", 4.418, 2.504, 10.641], ["Cu", 6.605, 3.756, 10.635], ["Cu", 0.036, 5.012, 10.652], ["Cu", 2.216, 6.254, 10.631], ["Cu", 4.416, 7.496, 10.616], ["Cu", 6.609, 8.77, 10.635], ["Cu", 0.033, 10.016, 10.648], ["Cu", 2.223, 11.253, 10.635], ["Cu", 4.421, 0.005, 10.619], ["Cu", 6.605, 1.26, 10.643], ["Cu", 0.04, 2.515, 10.65], ["Si", 1.016, 12.264, 17.012], ["Si", 5.901, 1.08, 17.006], ["Si", 1.906, 2.475, 16.943], ["Si", 6.766, 3.8, 16.963], ["Si", 2.919, 5.276, 17.111], ["Si", 7.83, 6.642, 16.978], ["Si", 3.921, 8.047, 16.946], ["Si", 8.719, 9.422, 16.955], ["Si", 4.839, 10.746, 17.07], ["Ru", 2.378, 10.13, 17.085], ["Ru", 7.295, 11.486, 17.087], ["Ru", 3.481, 0.388, 17.062], ["Ru", 8.281, 1.774, 17.117], ["Ru", 4.322, 3.161, 17.07], ["Ru", 0.467, 4.58, 17.093], ["Ru", 5.39, 5.917, 17.081], ["Ru", 1.506, 7.339, 17.092], ["Ru", 6.326, 8.716, 17.1], ["Si", 7.79, 0.375, 19.042], ["Si", 3.899, 1.776, 19.03], ["Si", 0.003, 3.181, 19.036], ["Si", 4.867, 4.546, 19.023], ["Si", 0.98, 5.953, 19.045], ["Si", 5.851, 7.317, 19.024], ["Si", 1.946, 8.731, 19.032], ["Si", 6.815, 10.108, 19.047], ["Si", 2.925, 11.509, 19.012], ["Ru", 0.478, 10.816, 19.11], ["Ru", 5.367, 12.189, 19.107], ["Ru", 1.498, 1.082, 19.089], ["Ru", 6.305, 2.476, 19.089], ["Ru", 2.425, 3.862, 19.105], ["Ru", 7.3, 5.246, 19.113], ["Ru", 3.43, 6.642, 19.104], ["Ru", 8.283, 8.026, 19.097], ["Ru", 4.367, 9.413, 19.093], ["Si", 5.84, 1.083, 21.122], ["Si", 1.954, 2.47, 21.129], ["Si", 6.813, 3.866, 21.119], ["Si", 2.927, 5.25, 21.116], ["Si", 7.785, 6.636, 21.113], ["Si", 3.898, 8.027, 21.135], ["Si", 0.01, 9.419, 21.117], ["Si", 4.867, 10.805, 21.119], ["Si", 0.983, 12.193, 21.114], ["Ru", 7.298, 11.504, 21.14], ["Ru", 3.414, 0.385, 21.13], ["Ru", 8.274, 1.777, 21.112], ["Ru", 4.381, 3.168, 21.128], ["Ru", 0.495, 4.552, 21.137], ["Ru", 5.356, 5.947, 21.135], ["Ru", 1.471, 7.33, 21.128], ["Ru", 6.326, 8.725, 21.121], ["Ru", 2.438, 10.11, 21.127]]}, "run_times": ["r²SCAN relaxation of a bulk crystal, in our DFT code (1 atoms): 5 s on 8 vCPUs (AMD EPYC).", "r²SCAN relaxation of a bulk crystal, in our DFT code (2 atoms): 12 s on 16 vCPUs (AMD EPYC).", "r²SCAN relaxation of the bulk crystals on their common plane lattice, in our DFT code (2 atoms): 35 s on 16 vCPUs (AMD EPYC).", "search for the stack's forms with the learned potentials PET-MAD-XS and PET-MAD, 2 runs (190 atoms): 626 to 655 s each on 16 vCPUs (AMD EPYC, Intel Xeon).", "r²SCAN relaxation of the stack, in our DFT code, 7 runs (187 to 190 atoms): 242 to 689 s each on 32 vCPUs (AMD EPYC, Intel Xeon).", "r²SCAN single point of a strained bulk crystal, in our DFT code (1 atoms): 37 s on 16 vCPUs (Intel Xeon).", "r²SCAN single point, in our DFT code (190 atoms): 84 s on one H100.", "r²SCAN relaxation of one of the parted halves, in our DFT code, 2 runs (90 to 100 atoms): 88 to 268 s each on 16 vCPUs (AMD EPYC, Intel Xeon).", "r²SCAN single point, in our DFT code, 2 runs (90 to 100 atoms): 867 to 2,074 s each on 16 vCPUs (AMD EPYC, Intel Xeon).", "PBEsol relaxation of a bulk crystal, in our DFT code (1 atoms): 5 s on 8 vCPUs (AMD EPYC).", "PBEsol relaxation of a bulk crystal, in our DFT code (2 atoms): 16 s on 16 vCPUs (Intel Xeon).", "PBEsol single point, in our DFT code, 2 runs (90 to 100 atoms): 700 to 727 s each on 16 vCPUs (AMD EPYC, Intel Xeon 6975P-C).", "RPBE relaxation of a bulk crystal, in our DFT code (1 atoms): 5 s on 8 vCPUs (AMD EPYC).", "RPBE relaxation of a bulk crystal, in our DFT code (2 atoms): 17 s on 16 vCPUs (Intel Xeon).", "RPBE single point, in our DFT code, 2 runs (90 to 100 atoms): 243 to 659 s each on 16 vCPUs (AMD EPYC, Intel Xeon 6975P-C).", "PBEsol single point, in our DFT code (190 atoms): 49 s on one H100.", "RPBE single point, in our DFT code (190 atoms): 39 s on one H100.", "r²SCAN transmission in our DFT code (380 atoms): 230 s on one H100.", "PBEsol transmission in our DFT code (380 atoms): 199 s on one H100.", "LAK transmission in our DFT code (380 atoms): 304 s on one H100."]}